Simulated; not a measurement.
{"formula": "Sr2NiMoO6", "space_group": "I4/m", "property": "orbital make-up of the electronic states", "method": {"name": "r²SCAN+U (U = 2.4 eV on Ni and 2.7 eV on Mo), with Löwdin's projections of the states", "program": "our DFT code", "known_error": "In our tests on eleven compounds of Cr to Ni, VASP's U, which acts on other orbitals than our DFT code's, gave the d states 1 to 9 points more of the valence edge, in one made the lowest empty state another band's, and moved the d states' centre up by up to 0.4 eV and the anion's p down by up to 0.6 in the five where those were compared, while another choice of orbitals often changes a share by 10 to 60% of itself."}, "notes": ["Our DFT code projects the states on free atoms' orbitals, made orthogonal by Löwdin's method, and our own script averages over energy, so counts and shares are approximate.", "A shell's centre is the mean energy of the middle 80% of its filled states, over all its element's atoms, and its marks are the means around their 10% and 90% points. Its count includes its share of the bonds, so a formally empty shell has one too.", "What a shell has below the lowest energy that is counted, as in the 2s bands of N, O and F, is left out, so its count can be short.", "Energies are from the valence-band top, and states are counted down to −12 eV. A shell may have gaps between its marks, so its centre is a mean and needn't be a level. Weight in a distant band can pull a mark far out, and the centre too.", "The U lowers the filled states of the shell that it acts on and raises the empty ones, so these figures depend on its size.", "The shares of the highest filled and the lowest empty state are means over any states that are degenerate with them. Those within 0.3 eV can differ, since a flatter band nearby can outweigh that state.", "The rest of the states lies in shells that aren't named, such as most elements' outer s, or in no orbital, as between the atoms. Most metals' empty p shells aren't projected on, so their neighbours' counts and shares take in part of that weight.", "The empty d shell of Sr is projected on for the shares, and not for the counts.", "The d shell of Sr is wide enough to take in part of the neighbours' states, so its weight in the filled states can be too high.", "The remaining notes are on the crystal's structure and ground state.", "In our tests on oxides of divalent Mn or Ni, the gap in r²SCAN with a U was mostly too narrow, by up to 1.8 eV.", "r²SCAN+U can choose the wrong magnetic order, or give one to a crystal that really has none."], "structure": {"cell": {"a": 5.541, "c": 7.948}, "sites": [["Sr", "4d", 0, 0.5, 0.25], ["Ni", "2a", 0, 0, 0], ["Mo", "2b", 0, 0, 0.5], ["O", "4e", 0, 0, 0.2589], ["O", "8h", 0.2228, 0.2949, 0]], "relaxed_in": "r²SCAN+U (U = 2.4 eV on Ni and 2.7 eV on Mo)", "starting_structure": "a measured one from the Crystallography Open Database"}, "values": {"filled_shells": {"Ni 3d": {"electrons_per_atom": 8.2, "centre_eV": -2.45, "lower_mark_eV": -5.0, "upper_mark_eV": -0.5}, "Mo 4d": {"electrons_per_atom": 3.3, "centre_eV": -4.48, "lower_mark_eV": -5.6, "upper_mark_eV": -2.8}, "O 2p": {"electrons_per_atom": 5.1, "centre_eV": -2.4, "lower_mark_eV": -5.0, "upper_mark_eV": -0.5}}, "shares_within_0.3_eV_of_the_valence_band_top_percent": {"O 2p": 71, "Ni 3d": 24, "Mo 4d": 1, "Sr 4d": 1, "the rest": 3}, "shares_within_0.3_eV_of_the_conduction_band_bottom_percent": {"Mo 4d": 60, "O 2p": 27, "Sr 4d": 5, "Ni 3d": 2, "the rest": 5}, "shares_of_the_highest_filled_state_percent": {"O 2p": 66, "Ni 3d": 30, "Sr 4d": 1, "the rest": 3}, "shares_of_the_lowest_empty_state_percent": {"Mo 4d": 64, "O 2p": 19, "Sr 4d": 10, "Ni 3d": 3, "the rest": 4}}, "ground_state": {"method": "r²SCAN+U", "program": "our DFT code", "energy_above_hull_meV_per_atom": 0, "magnetic_order": "antiferromagnetic"}, "run_times": {"this_property": ["Our DFT code, r²SCAN+U single point with density of states, 2 runs (20 atoms, 108 k-points, 864-point k-mesh for the density of states, spin-polarised): 5.6 to 9.6 min each on 16 vCPUs (AMD EPYC).", "Of these, the runs added for the analysis of the shells used 90 vCPU-minutes.", "Of these, the runs added for the analysis of the band edges used 2.6 vCPU-hours."]}}